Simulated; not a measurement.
{"formula": "C11H15NO2", "space_group": "P2_1", "property": "electric field gradients and quadrupole couplings", "method": {"name": "r²SCAN+rVV10", "program": "dft", "known_error": "In our tests on 74 crystals, 83 quadrupole couplings of various elements lay typically 10% from the measured ones, and within 25% four times in five, though small ones can be far off."}, "notes": ["The gradients are for atoms at rest. Vzz is the tensor's principal value of largest size. A coupling is the size of eQVzz/h, for the isotope's tabulated quadrupole moment Q (Stone, IAEA, INDC(NDS)-0833, 2021). A site's number counts its element's sites in the structure's order.", "Our tests had no ²H, and no ¹⁴N in a molecule. Where water or a CH₃, NH₃ or NH₄ group turns, a measured coupling is an average, and can be far smaller.", "The remaining notes are on the crystal's structure and ground state.", "In a crystal of molecules, the gap in r²SCAN+rVV10 was typically 35 to 45% narrower than by G₀W₀ in our tests."], "caution": "Some of these results are doubtful; see the notes after them.", "values": {"sites": {"C1": {"Vzz_1e21_V_per_m2": 3.13, "asymmetry": 0.29}, "C2": {"Vzz_1e21_V_per_m2": 2.14, "asymmetry": 0.44}, "C3": {"Vzz_1e21_V_per_m2": 2.35, "asymmetry": 0.42}, "C4": {"Vzz_1e21_V_per_m2": 3.22, "asymmetry": 0.3}, "C5": {"Vzz_1e21_V_per_m2": 2.5, "asymmetry": 0.28}, "C6": {"Vzz_1e21_V_per_m2": 2.89, "asymmetry": 0.4}, "C7": {"Vzz_1e21_V_per_m2": 2.38, "asymmetry": 0.09}, "C8": {"Vzz_1e21_V_per_m2": 3.02, "asymmetry": 0.13}, "C9": {"Vzz_1e21_V_per_m2": 2.89, "asymmetry": 0.07}, "C10": {"Vzz_1e21_V_per_m2": 3.36, "asymmetry": 0.05}, "C11": {"Vzz_1e21_V_per_m2": 2.82, "asymmetry": 0.19}, "H1": {"Vzz_1e21_V_per_m2": 2.59, "asymmetry": 0.07, "isotope": "2H", "quadrupole_coupling_size_MHz": 0.179, "highest_NQR_line_MHz": 0.137}, "H2": {"Vzz_1e21_V_per_m2": 2.56, "asymmetry": 0.08, "isotope": "2H", "quadrupole_coupling_size_MHz": 0.177, "highest_NQR_line_MHz": 0.136}, "H3": {"Vzz_1e21_V_per_m2": 2.65, "asymmetry": 0.06, "isotope": "2H", "quadrupole_coupling_size_MHz": 0.183, "highest_NQR_line_MHz": 0.14}, "H4": {"Vzz_1e21_V_per_m2": 2.85, "asymmetry": 0.08, "isotope": "2H", "quadrupole_coupling_size_MHz": 0.197, "highest_NQR_line_MHz": 0.151}, "H5": {"Vzz_1e21_V_per_m2": 2.53, "asymmetry": 0.05, "isotope": "2H", "quadrupole_coupling_size_MHz": 0.175, "highest_NQR_line_MHz": 0.133}, "H6": {"Vzz_1e21_V_per_m2": 2.82, "asymmetry": 0.16, "isotope": "2H", "quadrupole_coupling_size_MHz": 0.195, "highest_NQR_line_MHz": 0.154}, "H7": {"Vzz_1e21_V_per_m2": 2.63, "asymmetry": 0.06, "isotope": "2H", "quadrupole_coupling_size_MHz": 0.182, "highest_NQR_line_MHz": 0.139}, "H8": {"Vzz_1e21_V_per_m2": 2.64, "asymmetry": 0.03, "isotope": "2H", "quadrupole_coupling_size_MHz": 0.182, "highest_NQR_line_MHz": 0.138}, "H9": {"Vzz_1e21_V_per_m2": 2.57, "asymmetry": 0.05, "isotope": "2H", "quadrupole_coupling_size_MHz": 0.178, "highest_NQR_line_MHz": 0.136}, "H10": {"Vzz_1e21_V_per_m2": 2.8, "asymmetry": 0.04, "isotope": "2H", "quadrupole_coupling_size_MHz": 0.194, "highest_NQR_line_MHz": 0.147}, "H11": {"Vzz_1e21_V_per_m2": 2.9, "asymmetry": 0.05, "isotope": "2H", "quadrupole_coupling_size_MHz": 0.2, "highest_NQR_line_MHz": 0.153}, "H12": {"Vzz_1e21_V_per_m2": 2.85, "asymmetry": 0.06, "isotope": "2H", "quadrupole_coupling_size_MHz": 0.197, "highest_NQR_line_MHz": 0.15}, "H13": {"Vzz_1e21_V_per_m2": 2.77, "asymmetry": 0.05, "isotope": "2H", "quadrupole_coupling_size_MHz": 0.192, "highest_NQR_line_MHz": 0.146}, "H14": {"Vzz_1e21_V_per_m2": 2.89, "asymmetry": 0.05, "isotope": "2H", "quadrupole_coupling_size_MHz": 0.2, "highest_NQR_line_MHz": 0.152}, "H15": {"Vzz_1e21_V_per_m2": 3.53, "asymmetry": 0.14, "isotope": "2H", "quadrupole_coupling_size_MHz": 0.244, "highest_NQR_line_MHz": 0.191}, "O1": {"Vzz_1e21_V_per_m2": -15.5, "asymmetry": 0.98, "isotope": "17O", "quadrupole_coupling_size_MHz": 9.57, "highest_NQR_line_MHz": 2.54}, "O2": {"Vzz_1e21_V_per_m2": -16.2, "asymmetry": 0.98, "isotope": "17O", "quadrupole_coupling_size_MHz": 10.1, "highest_NQR_line_MHz": 2.67}, "N": {"Vzz_1e21_V_per_m2": -9.84, "asymmetry": 0.02, "Vzz_axis": "at 71° to its shortest bond (to C)", "isotope": "14N", "quadrupole_coupling_size_MHz": 4.86, "highest_NQR_line_MHz": 3.67}}}, "structure": {"cell": {"a": 5.877, "b": 8.014, "c": 10.04, "beta": 97.16}, "sites": [["C", "2a", 0.031, -0.0071, 0.4388], ["C", "2a", 0.0574, 0.8484, 0.7912], ["C", "2a", 0.1151, 0.1326, 0.3553], ["C", "2a", 0.2155, 0.4566, 0.6285], ["C", "2a", 0.2194, 0.0922, 0.9249], ["C", "2a", 0.2394, 0.9803, 0.8199], ["C", "2a", 0.2576, 0.5906, 0.7379], ["C", "2a", 0.378, 0.2194, 0.9545], ["C", "2a", 0.4206, 0, 0.7444], ["C", "2a", 0.4213, 0.6287, 0.2273], ["C", "2a", 0.4409, 0.7376, 0.1218], ["H", "2a", 0.0169, 0.0383, 0.5406], ["H", "2a", 0.0318, 0.7858, 0.8863], ["H", "2a", 0.1049, 0.4105, 0.2438], ["H", "2a", 0.0765, 0.0785, 0.9831], ["H", "2a", 0.1888, 0.0773, 0.2692], ["H", "2a", 0.1689, 0.7986, 0.5314], ["H", "2a", 0.2226, 0.3313, 0.6722], ["H", "2a", 0.2425, 0.2141, 0.4106], ["H", "2a", 0.2161, 0.5416, 0.8347], ["H", "2a", 0.2868, 0.6464, 0.2906], ["H", "2a", 0.3188, 0.8384, 0.1003], ["H", "2a", 0.361, 0.3054, 0.0362], ["H", "2a", 0.4343, 0.6351, 0.7523], ["H", "2a", 0.4393, 0.9167, 0.6617], ["H", "2a", 0.5153, 0.4216, 0.56], ["O", "2a", 0.1816, 0.8546, 0.4441], ["O", "2a", 0.3658, 0.4707, 0.5289], ["N", "2a", 0.0958, 0.7244, 0.6905]], "relaxed_in": "r²SCAN+rVV10", "starting_structure": "a measured one from the Crystallography Open Database"}, "ground_state": {"method": "r²SCAN+rVV10", "program": "dft", "energy_above_hull_meV_per_atom": 166, "magnetic_order": "none"}, "notes_on_the_results": {"notes": ["Among the atoms of N, Vzz lies along 2 different directions.", "By Löwdin's projections, N's p orbital along the axis of Vzz holds 1.62 electrons, and the two across it 1.14 each on average. These counts move charge from anions to cations, so they compare only between sites with like neighbours, and to about 0.03 electron. In our tests such counts followed large changes of a gradient, but not always those of about 10%.", "Where the asymmetry is near 1, Vzz's sign and axis say little.", "The remaining notes are on the crystal's structure and ground state.", "Its volume ends 7% smaller than in the measured structure from which it began. The calculation leaves out thermal and zero-point expansion."]}, "run_times": {"this_property": ["r²SCAN+rVV10 single point with electric field gradients (58 atoms, 90 k-points): 24 s on 16 vCPUs (Intel Xeon).", "r²SCAN+rVV10 single point (58 atoms, 90 k-points): 21 s on 16 vCPUs (AMD EPYC).", "Together these used 12 vCPU-minutes."]}}